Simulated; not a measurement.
{"formula": "NiPd3Ge2", "space_group": "Ibam", "property": "optical response and colour of a metal", "method": {"name": "r²SCAN", "program": "dft", "known_error": "In our tests on 21 metals, its reflectance near 633 nm missed the measured one by 4 percentage points in the median, but by 19 to 28 in copper, TiN and AuAl₂, and in an earlier test by 38 in VN."}, "notes": ["The spectrum is that of independent particles, without local fields or spin–orbit coupling. The free electrons' damping isn't calculated, but taken as 0.1 eV. The transitions between bands are smeared by 0.1 eV, and their lifetimes, which would smooth peaks and dips, are left out.", "A reflectance is a flat surface's at normal incidence, and the colour is that of its mirror reflection in daylight. They and ε are means over polarisations. The film is free-standing and has that mean ε, and the sunlight is AM1.5G. The sphere is far smaller than the wavelength, and a value for a range is a mean over photon energy.", "The lowest plasmon is taken as the first energy at which ε₁ rises through zero with an ε₂ under 2, or under 5 if that zero is sharp. The strongest peak of energy loss can lie far higher. Over 8 eV ε₁ often grazes zero, so the plasmon can be many eV wide, and another zero could have counted. Its energy hasn't been tested against measurement."], "values": {"unscreened_plasma_energy_of_free_electrons_eV": 3.15, "least_unscreened_plasma_energy_over_polarisations_eV": 2.91, "polarisation_of_plasmon_and_onset": "along c", "lowest_plasmon_eV": 16.51, "interband_onset_eV": null, "reflectance_percent": {"450 nm": 50, "550 nm": 52, "633 nm": 57, "650 nm": 59}, "permittivity_at_633_nm": {"ε1": -4.4, "ε2": 20}, "interband_ε2": {"0.5 eV": 45, "0.75 eV": 45, "1 eV": 34, "1.25 eV": 34, "1.5 eV": 34, "2 eV": 19, "3 eV": 14, "5 eV": 7.2}, "plasmonic_quality_−ε1/ε2_at_633_nm": 0.22, "colour_CIELAB": {"L*": 78, "a*": 3, "b*": 3, "C*": 4}, "sunlight_absorbed_by_an_opaque_piece_percent": 42, "daylight_through_a_10_nm_film_percent": 26, "width_of_hyperbolic_range_eV": 0.0, "absorption_of_a_small_sphere_in_water_um2_per_um3": {"400 to 700 nm": 16, "700 to 1350 nm": 4.2}, "mean_interband_ε2_from_800_to_2500_nm": 38}, "structure": {"cell": {"a": 5.246, "b": 12.617, "c": 5.263}, "sites": [["Ni", "4a", 0, 0, 0.25], ["Pd", "4b", 0.5, 0, 0.25], ["Pd", "8j", 0.2475, 0.1823, 0], ["Ge", "8j", 0.2291, 0.8745, 0]], "relaxed_in": "r²SCAN", "starting_structure": "a calculated one from the Alexandria database"}, "ground_state": {"method": "r²SCAN", "program": "dft", "energy_above_hull_meV_per_atom": 38, "magnetic_order": "none"}, "notes_on_the_results": {"notes": ["The free electrons' plasma energy is 3.15 eV (3.2 along a, 2.9 along b and 3.3 along c). The plasmon is given for light polarised along c, where the crystal conducts best. That polarisation's ε₁ first rises through zero at 0.47 eV, but with an ε₂ of 60 that is too damped to count as a plasmon. The lowest zero that is sharp, or has little loss, is the plasmon at 16.51 eV.", "Up to 8 eV, the mean ε₂ of the transitions between bands has a local peak of 50 at 0.6 eV. For light polarised along c, the ε₂ of the transitions between bands is already over 1 at 0.3 eV, the lowest energy that is looked at, so no onset is given. A clear window, in which it stays under 1 just above the plasmon, is looked for only where the plasmon lies under 5 eV.", "At 633 nm, by axis, ε is −1.6 + 16i along a, −11 + 25i along b and −0.97 + 18i along c. Depending on the polarisation, it reflects 52% along a, 66% along b and 53% along c, a contrast of 14 points.", "The absorption of a small sphere of it in water has no strong, clear peak between 0.5 and 5 eV, but rises to 67 μm² per μm³ by 5 eV. The sphere's plasmon needs ε₁ near −3.5 and a small ε₂.", "From 2.06 eV to 3.09 eV, ε₁ is negative for one polarisation and positive for another, and that is the widest of several such stretches. But to count as hyperbolic it has to be larger in size than ε₂ in both, and no such range is 0.05 eV wide. Within that stretch it comes nearest at 2.44 eV, where ε is 2.9 + 16i along a, −4.7 + 16i along b and 1.5 + 15i along c."]}, "run_times": {"this_property": ["r²SCAN single point with independent-particle optics (12 atoms, 320 k-points, 160-point k-mesh for the optics, 195 bands, k·p interpolation between the k-points): 4.0 min on 4 vCPUs (Intel Xeon)."]}}